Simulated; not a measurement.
{"formula": "Sc3PbC", "space_group": "Pm-3m", "property": "electric field gradients and quadrupole couplings", "method": {"name": "r²SCAN", "program": "dft", "known_error": "In our tests on 74 crystals, 83 quadrupole couplings of various elements lay typically 10% from the measured ones, and within 25% four times in five, though small ones can be far off."}, "notes": ["The gradients are for atoms at rest. Vzz is the tensor's principal value of largest size. A coupling is the size of eQVzz/h, for the isotope's tabulated quadrupole moment Q (Stone, IAEA, INDC(NDS)-0833, 2021).", "Spin–orbit coupling is left out, which can move the gradients at and beside Pb. In our tests it moved some heavy elements' by next to nothing, and Bi's in Bi₂Se₃ by over half."], "structure": {"cell": {"a": 4.546}, "sites": [["Sc", "3c", 0, 0.5, 0.5], ["Pb", "1a", 0, 0, 0], ["C", "1b", 0.5, 0.5, 0.5]], "relaxed_in": "r²SCAN", "starting_structure": "a calculated one from the Materials Project"}, "values": {"sites": {"Sc": {"Vzz_1e21_V_per_m2": -11.2, "asymmetry": 0.0, "Vzz_axis": "along ⟨100⟩ (towards a neighbouring C)", "isotope": "45Sc", "quadrupole_coupling_size_MHz": 59.8, "highest_NQR_line_MHz": 12.8}, "Pb": {"Vzz_1e21_V_per_m2": 0.0}, "C": {"Vzz_1e21_V_per_m2": 0.0}}}, "ground_state": {"method": "r²SCAN", "program": "dft", "energy_above_hull_meV_per_atom": 0, "magnetic_order": "none"}, "notes_on_the_results": {"notes": ["Among the atoms of Sc, Vzz lies along 3 different directions."]}, "run_times": {"this_property": ["r²SCAN single point with electric field gradients, 2 runs (5 atoms): 8 s (4,394 k-points) and 8 s (2,048 k-points) on 4 vCPUs (AMD EPYC)."]}}